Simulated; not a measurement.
{"formula": "Li3LuP2", "space_group": "P-3m1", "property": "Bader charges", "method": {"name": "r²SCAN, with Bader's analysis of the density", "program": "our DFT code", "known_error": "In our tests on over 100 crystals, our DFT code's and VASP's mean charges of an element differed by 0.01 e in the median, and by about 0.3 e at most, in perchlorates, where our DFT code's match a calculation with all the electrons."}, "notes": ["A Bader charge is not an oxidation state: in a salt it's usually smaller, and in an alloy it also counts how the atoms share the space.", "Our own script averages the atoms' charges, and gives any maximum of the density on a bond between two like atoms of a non-metal or metalloid to those atoms."], "values": {"mean_charges_e": {"Li": 0.85, "Lu": 1.82, "P": -2.19}, "mean_basin_volumes_Å3": {"Li": 3.4, "Lu": 14.7, "P": 33.9}}, "structure": {"cell": {"a": 4.055, "c": 6.5}, "sites": [["Li", "1a", 0, 0, 0], ["Li", "2d", "1/3", "2/3", 0.1493], ["Lu", "1b", 0, 0, 0.5], ["P", "2d", "1/3", "2/3", 0.7473]], "relaxed_in": "r²SCAN", "starting_structure": "a calculated one, made by putting other elements into a structure from the Materials Project or the Crystallography Open Database and relaxing it with the learned potential PET-OMat"}, "ground_state": {"method": "r²SCAN", "program": "our DFT code", "energy_above_hull_meV_per_atom": 7, "magnetic_order": "none"}, "notes_on_the_results": {"notes": ["The remaining notes are on the crystal's structure and ground state.", "At its size, the gap in r²SCAN is typically 20 to 40% too narrow, by our tests, and can be under half the real one."]}, "run_times": {"this_property": ["Our DFT code, r²SCAN single point with Bader charges (6 atoms, 450 k-points): 9 s on 4 vCPUs (Intel Xeon)."]}}